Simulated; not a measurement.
{"formula": "Ag2Al2Te3Se", "space_group": "C2", "property": "surface energy and band edges", "of": {"face": "(0 0 1)", "terminations": ["Te, with Al at 0.62 Å beneath it as cut", "Ag, with Te at 0.79 Å beneath it as cut"]}, "method": {"name": "r²SCAN+rVV10 on a slab, with HSE06 for the band edges that are marked so", "program": "dft", "known_error": "In our tests on ten faces, ionisation energies were on average 0.4 eV off in HSE06 and 0.8 in r²SCAN, and up to 1.1 and 1.7 too low (MgO), and seven faces' affinities 0.3 and 0.4 eV off on average, and up to 0.9 and 1.2; the surface energy is untested."}, "notes": ["The cut breaks 4.8 Ag–Te (2.77 Å), 2.4 Ag–Se (2.67 Å) and 2.4 Al–Te (2.62 Å) bonds per nm², for the two new faces together.", "The slab's two sides differ, so its energy and stress are their means, and any pair of numbers is in the order of the terminations.", "The slab is bare and stoichiometric. A learned potential (PET-OMat) chose its cut and starting positions, from which r²SCAN+rVV10 relaxed it, with its middle held. A reconstruction may have been missed.", "The remaining notes are on the crystal's structure and ground state.", "r²SCAN+rVV10 puts Cu's and Ag's filled d levels too high, so such a compound's gap is typically 0.6 to 1.1 eV too narrow, and can close.", "With spin–orbit coupling a gap in r²SCAN+rVV10 is usually too narrow, so it needn't be nearer the real one than the gap without."], "caution": "Some of these results are doubtful; see the notes after them.", "structure": {"cell": {"a": 13.175, "b": 6.289, "c": 6.218, "beta": 117.11}, "sites": [["Ag", "4c", 0.1188, 0, 0.8582], ["Al", "4c", 0.1205, 0.4774, 0.3822], ["Te", "2a", 0, 0.7102, 0], ["Te", "4c", 0.25, 0.7346, 0.7307], ["Se", "2b", 0, 0.27, 0.5]], "relaxed_in": "r²SCAN+rVV10", "starting_structure": "a calculated one from the Open Quantum Materials Database", "slab": {"atoms": 32, "thickness_A": 22.1, "surface_cell": {"a": 6.29, "b": 7.3, "gamma": 115.5}}}, "values": {"mean_surface_energy_J_per_m2": 0.47, "ionisation_energy_eV": [5.56, 5.36], "electron_affinity_eV": [3.93, 3.74], "ionisation_energy_hse06_eV": [5.86, 5.63], "electron_affinity_hse06_eV": [3.79, 3.56], "mean_tensile_surface_stress_averaged_over_directions_N_per_m": 0.2, "outer_atoms_move_out_from_slab_middle_A": [{"Te": 0.0}, {"Ag": -1.09}]}, "ground_state": {"method": "r²SCAN+rVV10", "program": "dft", "energy_above_hull_meV_per_atom": 15, "magnetic_order": "none"}, "notes_on_the_results": {"notes": ["Relaxing forms new Ag–Ag bonds of 2.90 Å.", "It moves Ag atoms by up to 1.3 Å, so the values are of a face that has rearranged, and may no longer end as it was cut.", "The values leave out spin–orbit coupling, which takes the crystal's gap from 1.63 to 1.50 eV, and can move both band edges."]}, "run_times": {"this_property": ["The learned potential PET-OMat, first guess at the structure, which DFT may not use (8 atoms): 11 s on 4 vCPUs (AMD EPYC).", "The learned potential PET-OMat, screening and relaxations of candidate slabs, 3 runs (at most 128 atoms): from 49 s (1 face) to 4.9 min (15 faces) on 16 vCPUs, summing to 6.7 min.", "r²SCAN+rVV10 single point, 10 runs: from 15 s (8 atoms, 60 k-points) to 59 s (32 atoms, 12 k-points, cell with vacuum) on 4 vCPUs, summing to 5.4 min.", "r²SCAN+rVV10 single point, 9 runs (12 k-points, cell with vacuum): from 19 s to 29 s (both of those: 32 atoms) on 16 vCPUs (AMD EPYC), summing to 3.6 min.", "r²SCAN+rVV10 relaxation in a fixed cell, 6 runs (9 k-points, cell with vacuum): from 28 s (24 atoms, 6 steps) to 49 s (32 atoms, 5 steps) on 16 vCPUs (AMD EPYC), summing to 3.8 min.", "r²SCAN+rVV10 relaxation in a fixed cell, 2 runs (9 k-points, cell with vacuum): 5 s (24 atoms, 6 steps) and 5 s (32 atoms, 5 steps) on one H100 GPU.", "r²SCAN+rVV10 single point with band energies, 4 runs (32 atoms, 12 k-points, bands at 20 k-points, cell with vacuum): 51 to 56 s each on 16 vCPUs (AMD EPYC), summing to 3.5 min.", "r²SCAN+rVV10 single point with band energies, 2 runs (8 atoms, bands at 1 k-point): 8 s (32 k-points) and 15 s (50 k-points) on 4 vCPUs.", "HSE06 single point with band energies (8 atoms, 50 k-points, bands at 3 k-points): 30 s on 16 vCPUs (AMD EPYC).", "HSE06 single point, 4 runs (24 atoms, 4 k-points, cell with vacuum): 5.5 to 6.2 min each on 16 vCPUs (AMD EPYC), summing to 23 min.", "Together these used 11 vCPU-hours and 10 s of an H100.", "These runs were for 4 cuts of its faces together."]}}